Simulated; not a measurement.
{"formula": "Rb3MgCl5", "space_group": "I4/mcm", "property": "refractive index and optical absorption", "method": {"name": "r²SCAN+rVV10 by independent particles, moved to HSE06's gap, without excitons, local fields, phonons or spin–orbit coupling", "program": "dft", "known_error": "In our tests on 54 crystals with direct gaps over 1.2 eV, it missed the refractive index measured below the gap by 3% on average, while Abbe numbers were about a quarter too high, and absorption near the edge was often only half the measured."}, "notes": ["The onsets rest on HSE06's gap, which is too narrow in such halides, and leave out excitons, which lower a real edge and so take back part of that error. In our tests on five, that gap lay from 1.5 eV under the measured edge of absorption to 0.3 above it.", "The remaining notes are on the crystal's structure and ground state.", "The gap of a halide in r²SCAN+rVV10 is typically 25 to 35% too narrow, by our tests."], "values": {"refractive_index_at_long_wavelengths": 1.6, "electronic_permittivity": 2.55, "refractive_index_at_589_nm": 1.61, "birefringence_at_long_wavelengths": 0.0, "birefringence_at_589_nm": 0.0, "abbe_number": 52, "onset_of_direct_absorption_at_1_per_μm_eV": 6.03, "onset_above_band_gap_eV": 0.17, "onset_of_direct_absorption_at_10_per_μm_eV": 7.53, "direct_absorption_at_589_nm_per_μm": 0, "efficiency_of_an_ideal_solar_cell_0.5_μm_thick_by_direct_absorption_percent": 0.0}, "structure": {"cell": {"a": 8.63, "c": 14.451}, "sites": [["Rb", "4a", 0, 0, 0.25], ["Rb", "8h", 0.1586, 0.6586, 0], ["Mg", "4b", 0, 0.5, 0.25], ["Cl", "4c", 0, 0, 0], ["Cl", "16l", 0.1498, 0.6498, 0.3482]], "relaxed_in": "r²SCAN+rVV10", "starting_structure": "a calculated one from the Alexandria database"}, "ground_state": {"method": "r²SCAN+rVV10", "program": "dft", "energy_above_hull_meV_per_atom": 21, "magnetic_order": "none"}, "notes_on_the_results": {"notes": ["Every transition is moved up by 0.73 eV, which makes the least direct gap 5.93 eV, as in HSE06. The band gap in HSE06 is 5.86 eV, and without phonons nothing is absorbed between the two.", "The transition across r²SCAN+rVV10's least direct gap, at Γ, is allowed: its Kane energy 2|p|²/m is 1.24 eV, as a mean over polarisations (1.9 across c and 0.00 along c). That is summed over the 2 transitions within about 0.03 eV of the lowest.", "The polarisations' onsets lie close together: their spread, from where one reaches 1 per μm to where all do, is 0.02 eV.", "Up to 13 eV, the mean ε₂, smoothed by 0.1 eV, has peaks of 4.0 at 9.3 eV, 3.2 at 11.1 eV and 2.9 at 12.2 eV."]}, "run_times": {"this_property": ["HSE06 single point with band energies (18 atoms, 16 k-points, bands at 3 k-points): 17 s on 16 vCPUs (AMD EPYC).", "r²SCAN+rVV10 single point with independent-particle optics (18 atoms, 32 k-points, 167 bands, k·p interpolation between the k-points): 53 s on 4 vCPUs (AMD EPYC).", "r²SCAN+rVV10 single point with independent-particle optics (18 atoms, 32 k-points, 1 k-point for the optics, 52 empty bands): 77 s on 4 vCPUs (Intel Xeon).", "Together these used 13 vCPU-minutes."]}}